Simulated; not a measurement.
{"formula": "CsPbBr3", "space_group": "Pnma", "property": "the gap and the moments in a hybrid functional", "method": {"name": "a hybrid functional, starting from the crystal as relaxed in r²SCAN+rVV10", "program": "dft", "settings": {"hybrid": "B3LYP"}, "run_in": "B3LYP", "as_run": ["The DFT code calculated the crystal as relaxed in r²SCAN+rVV10, with no atom moved, in B3LYP, which has 20% exact exchange at every range, with parameters fitted to molecules."], "in_general": "Bands and any moments are made self-consistent in the hybrid from the ground state's magnetic order, with atoms held and without spin–orbit coupling. The less a crystal screens, the more exact exchange it needs. In our tests against 125 nonmagnetic solids' measured gaps, HSE06 was mostly nearer where PBE0 gave under 5 eV, which averaged 0.5 too wide. PBE0 was nearer above. Beyond 6.5 eV both fell short. The DFT code gives the levels and the moments, and our own scripts find the band edges among them.", "caveats": ["Spin–orbit coupling, which is left out, may narrow this gap. In our tests on 186 insulators with lead, pooled over methods from PBE and r²SCAN to hybrids and G₀W₀, it took 0.3 eV off the gap in the median, and up to 1.4."]}, "notes": ["The DFT code calculated the crystal as relaxed in r²SCAN+rVV10, with no atom moved, in B3LYP, which has 20% exact exchange at every range, with parameters fitted to molecules."], "values": {"band_gap_by_B3LYP_in_eV": 3.08}, "structure": {"cell": {"a": 8.434, "b": 11.736, "c": 7.909}, "sites": [["Cs", "4c", 0.0727, 0.25, 0.4746], ["Pb", "4a", 0, 0, 0], ["Br", "4c", 0.4958, 0.25, 0.57], ["Br", "8d", 0.196, 0.5362, 0.6891]], "relaxed_in": "r²SCAN+rVV10", "starting_structure": "a measured one from the Crystallography Open Database"}, "notes_on_the_results": {"notes": ["Band gap (B3LYP): 3.08 eV, direct, at Γ. Spin–orbit coupling, which is left out, may narrow this gap. In our tests on 186 insulators with lead, pooled over methods from PBE and r²SCAN to hybrids and G₀W₀, it took 0.3 eV off the gap in the median, and up to 1.4. r²SCAN+rVV10's own gap is 2.34 eV, and direct."]}, "run_times": {"this_calculation": ["B3LYP single point with band energies (20 atoms, 18 k-points, bands at 3 k-points): 3.2 min on 32 vCPUs (Intel Xeon)."]}}